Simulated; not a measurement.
{"formula": "HfV2Ru5B2", "space_group": "P4/mbm", "property": "Mössbauer parameters", "of": {"nucleus": "99Ru"}, "method": {"name": "r²SCAN", "program": "dft", "known_error": "In our tests its isomer shifts missed 11 measured ones by 0.06 mm/s on average, of a range of 1.9."}, "notes": ["The parameters are for atoms at rest. Velocities are for the γ ray of 89.4 keV. The coupling is eQVzz, for the excited level's tabulated quadrupole moment Q of +231 mb (Stone, IAEA, INDC(NDS)-0833, 2021). A site's number counts its element's sites in the structure's order.", "The hyperfine field rests on the calculated magnetic order, leaves out its orbital and dipolar parts, which can be as large, and isn't given as a value. In our tests on two oxides, with parallel spins, it was 0.9 and 2.9 times the measured one.", "The isomer shift is against Ru metal, from the density at the nucleus by a straight line that is fitted to the measured shifts of 11 sites. Four of those are complex ions, which we calculated in salts of our own choice. We haven't compared this nucleus's calculated couplings with measured ones.", "Spin–orbit coupling is left out, which can move the gradients at and beside Hf. In our tests it moved some heavy elements' by next to nothing, and Bi's in Bi₂Se₃ by over half.", "The gradients are those of the magnetic state, whose order, uneven filling of the orbitals or slight distortion can give a site a gradient or an asymmetry that the structure's symmetry forbids.", "A range runs over a site's atoms, which the magnetic state makes differ.", "The remaining notes are on the crystal's structure and ground state.", "r²SCAN can give a metal moments that are too large, or that the real one lacks, and can choose the wrong order."], "caution": "The crystal's structure or ground state is in some doubt; see the notes after the results.", "values": {"sites": {"Ru1": {"isomer_shift_mm_per_s": -0.11, "quadrupole_coupling_mm_per_s": -0.5, "Vzz_1e21_V_per_m2": -6.44, "asymmetry": 0.45, "Vzz_axis": "at right angles to c", "contact_hyperfine_field_T": null}, "Ru2": {"isomer_shift_mm_per_s": -0.14, "quadrupole_coupling_mm_per_s": -0.07, "Vzz_1e21_V_per_m2": {"from": -0.87, "to": -0.82}, "asymmetry": {"from": 0.18, "to": 0.33}, "Vzz_axis": "at right angles to c", "contact_hyperfine_field_T": null}}, "mean_isomer_shift_mm_per_s": -0.13}, "structure": {"cell": {"a": 9.29, "c": 2.985}, "sites": [["Hf", "2a", 0, 0, 0], ["V", "4g", 0.1773, 0.6773, 0], ["Ru", "2c", 0, 0.5, 0.5], ["Ru", "8j", 0.0757, 0.2195, 0.5], ["B", "4g", 0.3784, 0.8784, 0]], "relaxed_in": "r²SCAN", "starting_structure": "a guess, made by putting other elements into a known structure and scaling its cell"}, "ground_state": {"method": "r²SCAN", "program": "dft", "energy_above_hull_meV_per_atom": 205, "magnetic_order": "antiferromagnetic", "kind_of_order_is_decided_in_this_method": false}, "notes_on_the_results": {"notes": ["At Ru1 the calculation gives a contact hyperfine field of zero.", "At Ru2 the calculation gives a contact hyperfine field of size 0.1 to 3.1 T.", "By Löwdin's projections, Ru1's d orbitals hold 7.24 electrons, and dxy + dx²−y² − (dxz + dyz)/2 − dz² is +0.12, with z along the axis of Vzz; Ru2's d orbitals hold 7.31 electrons, and dxy + dx²−y² − (dxz + dyz)/2 − dz² is −0.01, with z along the axis of Vzz. These counts move charge from anions to cations, so they compare only between sites with like neighbours, and to about 0.03 electron. A positive imbalance makes Vzz more positive, but uneven p orbitals, which aren't counted, often outweigh it.", "The remaining notes are on the crystal's structure and ground state.", "The magnetic order is undecided, since the lowest states are too close to rank with confidence."]}, "run_times": {"this_property": ["r²SCAN single point with electric field gradients, 2 runs (20 atoms, spin-polarised): 2.8 min (352 k-points) and 4.8 min (700 k-points) on 16 vCPUs (Intel Xeon).", "r²SCAN single point (20 atoms, 352 k-points, spin-polarised): 3.6 min on 16 vCPUs (Intel Xeon).", "Together these used 3.0 vCPU-hours."]}}